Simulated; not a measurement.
{"formula": "CaSnI4", "space_group": "C2/m", "property": "band gap under pressure", "method": {"name": "r²SCAN+rVV10, from cells of slightly less and more volume with the shape and atoms relaxed, at 0 K", "program": "dft", "known_error": "In our tests of r²SCAN on nine mostly stiff crystals without moments, the gap's dE/d ln V was on average 1.0 eV from the measured one and its dE/dP 7 meV per GPa, though a soft crystal's error per GPa can be many times that."}, "notes": ["Its molecules, chains or layers are only weakly bound to one another, so the modulus, and any slope per GPa, is rough.", "The slopes leave out spin–orbit coupling, which can change them.", "The remaining notes are on the crystal's structure and ground state.", "The gap of a halide in r²SCAN+rVV10 is typically 25 to 35% too narrow, by our tests.", "With spin–orbit coupling a gap in r²SCAN+rVV10 is usually too narrow, so it needn't be nearer the real one than the gap without."], "structure": {"cell": {"a": 15.934, "b": 4.469, "c": 7.817, "beta": 119.06}, "sites": [["Ca", "2a", 0, 0, 0], ["Sn", "2d", 0, 0.5, 0.5], ["I", "4i", 0.1302, 0, 0.8022], ["I", "4i", 0.372, 0, 0.7097]], "relaxed_in": "r²SCAN+rVV10", "starting_structure": "a calculated one, made by putting other elements into a structure from the Materials Project or the Crystallography Open Database and relaxing it with the learned potential PET-OMat"}, "values": {"gap_slope_with_pressure_meV_per_GPa": -114, "gap_slope_with_log_volume_eV": 1.6, "least_direct_gap_slope_with_log_volume_eV": 1.54, "hydrostatic_bulk_modulus_GPa": 14.1}, "ground_state": {"method": "r²SCAN+rVV10", "program": "dft", "energy_above_hull_meV_per_atom": 0, "band_gap_eV": 2.42, "band_gap_with_spin_orbit_eV": 2.27, "magnetic_order": "none"}, "notes_on_the_results": {"notes": ["With 2% less and more volume (steps of 0.02 in ln V), and the shape and atoms relaxed, the pressure changes by +0.31 and −0.26 GPa, which is a bulk modulus of 14.1 GPa. Each 1% of volume changes a by 0.46%, b by 0.24% and c by 0.22%, and the angles too.", "The r²SCAN+rVV10 gap changes by −33 meV when squeezed and by +31 meV when stretched, so dE/d ln V is 1.60 eV and dE/dP is −113.7 meV per GPa.", "The least direct gap changes by −32 meV when squeezed and by +30 meV when stretched, so its dE/d ln V is 1.54 eV and its dE/dP is −109.4 meV per GPa."]}, "run_times": {"this_property": ["r²SCAN+rVV10 relaxation in a fixed cell, 9 runs (6 atoms, 200 k-points): from 5 s (1 step) to 21 s (3 steps) on 16 vCPUs, summing to 96 s.", "r²SCAN+rVV10 single point with band energies, 3 runs (6 atoms, 45 k-points): from 14 s (bands at 35 k-points) to 24 s (bands at 45 k-points) on 4 vCPUs (Intel Xeon), summing to 59 s.", "Together these used 30 vCPU-minutes."]}}